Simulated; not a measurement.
{"formula": "Ba3AlF9", "space_group": "Pnma", "property": "point defect", "of": {"defect": "S on F's site", "site": ["F", "4c", 0.3601, 0.25, 0.6523]}, "method": {"name": "HSE06 supercell at one k-point, with the atoms held where r²SCAN left them after a search in PBEsol, and corrected for its size", "program": "VASP 6.6.1, with our DFT code for the band gap and the permittivities, and pydefect 0.10.1 for the correction"}, "notes": ["The remaining notes are on the crystal's structure and ground state.", "The gap of a halide in r²SCAN is typically 25 to 35% too narrow, by our tests."], "caution": "Some of these results are doubtful; see the notes after them.", "structure": {"cell": {"a": 10.072, "b": 5.543, "c": 14.835}, "sites": [["Ba", "4c", 0.053, 0.25, 0.1015], ["Ba", "4c", 0.1699, 0.25, 0.5429], ["Ba", "4c", 0.2653, 0.25, 0.8202], ["Al", "4c", 0.4788, 0.25, 0.1682], ["F", "4c", 0.1381, 0.25, 0.275], ["F", "4c", 0.3281, 0.25, 0.1011], ["F", "4c", 0.3601, 0.25, 0.6523], ["F", "8d", 0.0458, 0.0179, 0.4071], ["F", "8d", 0.0812, 0.5192, 0.7413], ["F", "8d", 0.1491, 0.0032, 0.9567]], "relaxed_in": "r²SCAN", "starting_structure": "a measured one from the Crystallography Open Database"}, "values": {"host_band_gap_eV": 8.95, "stable_charges": [3, 1, 0, -1], "further_charges_may_be_stable": true, "transition_levels": [{"charges": "+3/+1", "above_valence_band_eV": 2.87, "below_conduction_band_eV": 6.08}, {"charges": "+1/0", "above_valence_band_eV": 3.41, "below_conduction_band_eV": 5.54}, {"charges": "0/-1", "above_valence_band_eV": 4.13, "below_conduction_band_eV": 4.82}]}, "ground_state": {"method": "r²SCAN", "program": "our DFT code", "energy_above_hull_meV_per_atom": 8, "magnetic_order": "none"}, "notes_on_the_results": {"notes": ["Charges from +3 to −1 were calculated, in a supercell of 104 atoms whose images lie 11.1 Å apart. There, at one mean-value k-point, away from Γ, VASP relaxed 19 defect structures with PBEsol, and then, with r²SCAN, the best at each charge that the defect held. A relaxation stops, often at its first step in the second functional, once it is predicted to gain under 4 meV more in the first or 8 meV in the second, and that gain is counted. One that runs out of steps may have up to 50 meV left. The size correction (after Kumagai and Oba) uses a static permittivity of 8 to 55 by axis. Of three sites it is on the one that is lowest at a charge of −1, by 0.46 and 0.97 eV in PBEsol. Its other charges were started only there, and on another site its levels may differ. Of the six sites that F has, only three were calculated.", "VASP then ran HSE06 on five of the defect's structures and on the perfect cell, with the atoms held. Those are the states that were stable in r²SCAN or might become so, and the hybrid hasn't tested any other charge. The valence-band top is the perfect cell's highest level, moved by r²SCAN's step from its k-point to the true top, and the gap of 8.9 eV is HSE06's by our DFT code.", "As the Fermi level rises through the gap, the defect's charge goes from +3 to +1, then 0, then −1. (+3/+1) lies 2.87 eV above the valence-band top and 6.08 eV below the conduction-band bottom. It takes more than one electron at once (negative U), and there the charge +2 lies 0.43 eV higher. (+1/0) lies 3.41 eV above the valence-band top and 5.54 eV below the conduction-band bottom. (0/−1) lies 4.13 eV above the valence-band top and 4.82 eV below the conduction-band bottom.", "Counting from the valence-band top, the study from r²SCAN's energies, in the same gap, has (+3/+1) at 2.79 eV; (+1/0) at 3.23 eV; (0/−1) at 4.17 eV.", "At a charge of −1, it has 5 Ba at 2.93 to 3.35 Å and 8 F at 3.17 to 3.45 Å, where F had 4 Ba at 2.51 to 3.00 Å and 6 F at 3.11 to 3.32 Å, and lies 0.5 Å off the site. At a charge of 0, with one unpaired electron and 86% of the atoms' spin on one S, it has 8 F at 2.89 to 3.42 Å and 5 Ba at 3.01 to 3.43 Å, where F had 4 Ba at 2.51 to 3.00 Å and 5 F at 3.11 to 3.32 Å, and lies 0.6 Å off the site. At a charge of +1, it has 1 F at 1.77 Å and 2 Ba at 3.11 to 3.15 Å, where F had 4 Ba at 2.51 to 3.00 Å (of which 2 Ba are now 3.09 to 3.35 Å away), and lies 0.7 Å off the site, and one F atom has moved 1.4 Å towards the defect's site. At a charge of +3, it has 3 F at 1.67 to 2.03 Å, where F had 4 Ba at 2.51 to 3.00 Å (of which 4 Ba are now 3.44 to 4.41 Å away), and lies 2.2 Å off the site, and one Ba atom has moved 1.1 Å away from the defect's site.", "No charge more positive than +3 was calculated, though it may reach one, so a level may be missing. At a charge of +3 it has moved so far that it is really an interstitial beside a vacancy. Only the nearest neighbours are listed, so longer bonds may be left out.", "HSE06 often makes so wide a gap too narrow, by a few tenths of an eV or, in the widest, by over 2 eV, so levels may lie further from one edge or both than is given, and one just inside the true gap may be missed."], "on_the_method": {"known_error": "Only two deep acceptors' levels were checked, which were 0.06 and 0.13 eV deeper than measured."}}, "run_times": {"this_property": ["Our DFT code, r²SCAN single point (52 atoms, 12 k-points): 26 s on 4 vCPUs (AMD EPYC).", "Our DFT code, HSE06 single point (52 atoms, 8 k-points): 2.5 min on 32 vCPUs (AMD EPYC).", "Our DFT code, r²SCAN single point with band energies (52 atoms, 30 k-points, bands at 4 k-points): 21 s on 16 vCPUs (AMD EPYC).", "Our DFT code, r²SCAN DFPT Γ-point phonons, permittivity and Born charges with their ground state (52 atoms, 12 k-points, further k-points of its own for the field's response): 3.6 min on 16 vCPUs (AMD EPYC).", "pydefect, finite-size charge corrections, 24 runs: 2 to 4 s each on 4 vCPUs, summing to 73 s.", "Its runs, timed or not, include those on the perfect crystal, and the semilocal search for the defect's structures."]}}